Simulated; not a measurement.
{"formula": "VMoMn4", "space_group": "C2", "property": "electric field gradients and quadrupole couplings", "method": {"name": "r²SCAN", "program": "dft", "known_error": "In our tests on 74 crystals, none a known magnet or with a U, 83 quadrupole couplings lay typically 10% from the measured ones, but small ones can be far off, and in four salts with nearly degenerate d orbitals Fe's Mössbauer splittings were mostly 1.6 to 3 times too large."}, "notes": ["The gradients are for atoms at rest. Vzz is the tensor's principal value of largest size. A coupling is the size of eQVzz/h, for the isotope's tabulated quadrupole moment Q (Stone, IAEA, INDC(NDS)-0833, 2021). A site's number counts its element's sites in the structure's order.", "The gradients are those of the magnetic state, whose order, uneven filling of the orbitals or slight distortion can give a site a gradient or an asymmetry that the structure's symmetry forbids. Where it makes a site's atoms differ, the largest is given. An NQR line leaves out the hyperfine field of that order, which would split it.", "The remaining notes are on the crystal's structure and ground state.", "The crystal's structure is within 0.1 Å of space group I-4.", "r²SCAN can give a metal moments that are too large, or that the real one lacks, and can choose the wrong order."], "caution": "Some of these results are doubtful; see the notes after them.", "values": {"sites": {"V": {"Vzz_1e21_V_per_m2": 1.21, "asymmetry": 0.86, "Vzz_axis": "along b", "isotope": "51V", "quadrupole_coupling_size_MHz": 1.53, "highest_NQR_line_MHz": 0.301}, "Mo": {"Vzz_1e21_V_per_m2": 1.77, "asymmetry": 0.75, "isotope": "95Mo", "quadrupole_coupling_size_MHz": 0.941, "highest_NQR_line_MHz": 0.259}, "Mn1": {"Vzz_1e21_V_per_m2": 0.8, "asymmetry": 0.93, "isotope": "55Mn", "quadrupole_coupling_size_MHz": 6.42, "highest_NQR_line_MHz": 1.72}, "Mn2": {"Vzz_1e21_V_per_m2": 1.11, "asymmetry": 0.86, "isotope": "55Mn", "quadrupole_coupling_size_MHz": 8.9, "highest_NQR_line_MHz": 2.41}}}, "structure": {"cell": {"a": 6.806, "b": 6.927, "c": 4.822, "beta": 134.52}, "sites": [["V", "2a", 0, 0, 0], ["Mo", "2b", 0, 0.2488, 0.5], ["Mn", "4c", 0.0227, 0.6214, 0.7643], ["Mn", "4c", 0.2448, 0.8828, 0.7359]], "relaxed_in": "r²SCAN", "starting_structure": "a calculated one from the Alexandria database"}, "ground_state": {"method": "r²SCAN", "program": "dft", "energy_above_hull_meV_per_atom": 211, "magnetic_order": "antiferromagnetic"}, "notes_on_the_results": {"notes": ["By Löwdin's projections, V's d orbitals hold 3.89 electrons, and dxy + dx²−y² − (dxz + dyz)/2 − dz² is +0.05, with z along the axis of Vzz. These counts move charge from anions to cations, so they compare only between sites with like neighbours, and to about 0.03 electron. A positive imbalance makes Vzz more positive, but uneven p orbitals, which aren't counted, often outweigh it.", "At Mo, Mn1 and Mn2, a coarser mesh of k-points may change the gradient by up to a quarter, or by 0.04 × 10²¹ V/m² where it is small.", "Where the asymmetry is near 1, Vzz's sign and axis say little.", "The remaining notes are on the crystal's structure and ground state.", "The crystal's relaxation began in space group F-43m with 6 atoms in the primitive cell, and didn't keep that symmetry."]}, "run_times": {"this_property": ["r²SCAN single point with electric field gradients, 2 runs (12 atoms, spin-polarised): 44 s (500 k-points) and 2.4 min (1,176 k-points) on 16 vCPUs (AMD EPYC).", "r²SCAN single point (12 atoms, 864 k-points, spin-polarised): 2.1 min on 16 vCPUs (AMD EPYC).", "Together these used 84 vCPU-minutes."]}}